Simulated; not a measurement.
{"reaction": "[Zr(OH)₄(H₂O)₂] + C₂H₂O₄ ⇌ [Zr(C₂O₄)(OH)₂(H₂O)₃] + H₂O", "what": "Exchange of hydroxide, oxide or water for C₂H₂O₄, to give Zr(IV) with 1 × oxalate, at a net charge of 0", "ligand": {"name": "oxalate", "as_a_neutral_molecule": "C₂H₂O₄", "SMILES_without_its_movable_protons,_and_with_its_donors_numbered": "[O-:1]C(=[O:2])C([O-:3])=[O:4]"}, "about": "An equilibrium in water at 25 °C and infinite dilution, of the sort that decides what wet etches, cleans and polishes dissolve and keep in solution. A complex here has one central atom, and is given in its lowest form found, with whatever number of bound waters that has. Ions and ligands are crossed to fill series, so many of these species would really precipitate, polymerise or react further, or form too slowly to be seen, and none of that is considered.", "series": ["Exchange of hydroxide, oxide or water for C₂H₂O₄, to give M(IV) with 1 × oxalate, at a net charge of 0", "Exchange of hydroxide, oxide or water for L, with a charge of 0, to give Zr(IV) with 1 × L, at a net charge of 0", "Exchange of hydroxide, oxide or water for C₂H₂O₄, to give Zr(IV) with n × oxalate, at a net charge of 0", "Exchange of hydroxide, oxide or water for C₂H₂O₄, to give Zr(IV) with 1 × oxalate, at a net charge of q"], "method": {"solvent": "There are two models of the water, both inside a continuum. The fuller one gives each solute 12 explicit outer waters, beyond any that are bound to its centre. The other has no outer waters. The continuum has no hydrogen bonds, and hydrates small or highly charged ions too weakly, so without outer waters a reaction that neutralises charge is often too favourable by many powers of ten.", "structures": "The learned potential OrbMol-v2, with a cheap continuum and corrections from DFT, searched the number of bound waters, the donors, the protons' places, the shape and the conformation. The lowest forms were then relaxed in B3LYP-D4 by PySCF, in C-PCM water with SMD's radii, with def2-SVP on H to F, def2-TZVP on heavier atoms (less the main groups' f functions), and diffuse functions on N, chalcogens and halogens. They were ranked by their free energy in ωB97M-V, the main method, less 8 kJ/mol for each bound water, which is our estimate of its gain from outer waters. The lowest was given outer waters, as were any close second and any likely form with one or two more bound waters, which may last only among outer ones. The lowest of those was then taken, by that method and the potential's vibrations, or by DFT's own where those were in doubt. It's used in every method. The model with no outer waters uses the form from which that cluster was begun, which needn't be its own lowest. Except under its clusters, a species is described below as it is with no outer waters.", "outer_waters": "The learned potential searched about 250 arrangements of the outer waters on that form, and B3LYP-D4 relaxed the whole of the likeliest cluster in which the solute keeps its protons and ligands. Its vibrations are from one-sided differences of DFT's forces, less the potential's estimate of their anharmonic error. A solute X has the chemical potential of X(H₂O)₁₂, less that of (H₂O)₁₂ at a twelfth of the liquid's concentration. One minimum so stands for the liquid's many arrangements. Bound waters may come off as it relaxes, which leaves more than 12 outer ones, and those further ones are subtracted at water's own chemical potential. The solute's conformation isn't searched again among the waters, so it may keep an inner hydrogen bond that they would really open. A free ligand, or an ion with only water's ligands, usually has the mean of two or three independent searches. Any CCSD(T) value with outer waters is ωB97M-V's, plus what CCSD(T) changes in the reaction without them, in which each proton is for this counted as H₃O⁺ less H₂O. There is none if a species has another form among the waters.", "free_energies": "All methods share the terms for nuclear motion: a rigid rotor with B3LYP-D4's unscaled harmonic vibrations, from differences of its forces, with Grimme's free-rotor entropy for modes under about 100 cm⁻¹. Small imaginary wavenumbers, which waters' nearly free turns often give, count as real. The terms include the spin's multiplicity and the symmetry number, which for a complex and its clusters is that of its donors on the nearest ideal polyhedron, halved if it's chiral and its ligand isn't. A linear complex has the whole molecule's, if that is larger. Other forms, conformers and orbital degeneracy aren't counted. Solutes are at 1 mol/L, and water is the pure liquid.", "stand_ins": "So it searched again, with a closed-shell element standing in for the centre, for the outer waters of [Zr(OH)₄(H₂O)₂], and for the outer waters of [Zr(C₂O₄)(OH)₂(H₂O)₃]. DFT relaxed both results with the real element, and the second was taken if it was clearly lower or a new form.", "energies": "Final energies are single points by PySCF, in the def2-TZVPD basis with density fitting, in SMD's continuum of water at 25 °C, with SMD18's radii for Br and I and at least 2 Å for each metal. Elements past Kr have def2's scalar-relativistic core potentials, and there is no other relativity, no spin–orbit coupling and no counterpoise correction. The second continuum is C-PCM, with 1.2 times the van der Waals radii (1.32 Å for H, and at least 2.4 Å for metals) and no surface tensions. The values in a vacuum are on the same structures. There most ions with two or more negative charges don't bind their last electrons, which only the basis holds in. CCSD(T) is a composite estimate of its basis limit in a vacuum, with ωB97M-V's solvation energy added: Hartree–Fock in quadruple zeta, MP2's correlation extrapolated from triple and quadruple zeta (both by PySCF), and Psi4's DLPNO-CCSD(T) less its local MP2 in triple zeta, with its normal cut-offs, but for a tight one on pairs and looser ones on triples. The bases are jun-cc-pV(n+d)Z for H, B to F and Al to Cl, cc-pwCVnZ for the d block, and aug-cc-pwCVnZ less its highest diffuse shell for the heavier p block, with core potentials from Cu on. The d block's outer cores and the heavier p block's d shells are correlated, and other cores are frozen. On 14 small reactions of ours, the local approximation was 0.014 eV (0.6% of their mean size) from canonical CCSD(T) on average, and at most 0.04 eV (3%), and bound every complex a little too weakly. ", "water": "With outer waters, a water molecule's chemical potential is the step from (H₂O)₁₂ to (H₂O)₁₃, by the means of about 16 searches of each. Without them, it's that of one molecule in the continuum, at 55.34 mol/L.", "properties": "Charges, spins and Wiberg's bond orders are of ωB97M-V's orbitals in SMD, in intrinsic atomic orbitals that are built on the free atoms' Hartree–Fock orbitals. The frontier levels are that calculation's too, where the lowest empty one is often a diffuse state, and the dipole is about the centre of mass.", "tests": "Of 464 species that were searched again with twice the starts, 13 came out over 14 kJ/mol lower with outer waters, which is 2.5 powers of ten in a constant, and 13 as much higher. The largest fall was 25 kJ/mol. Of 925 searches of outer waters on ions that had several, 1 ended over 25 kJ/mol above their middle one, or the lower of two. Such a stray is left out, but wouldn't be noticed in a complex with a ligand, which nearly always has only one. In 189 reactions with no outer waters, ωB97M-V/def2-QZVPPD was 2.9 kJ/mol from the main method on average (4.2% of their free energies' mean size). In 189 reactions with no outer waters, ωB97M-V by Psi4 was 0.9 kJ/mol from the main method on average (1.3% of their free energies' mean size).", "runs": "The runs below include those on rival forms, whose warnings needn't apply to the forms that are used."}, "results": [{"model": "with 12 outer waters", "equation": "[Zr(OH)₄(H₂O)₂] + C₂H₂O₄ ⇌ [Zr(C₂O₄)(OH)₂(H₂O)₃] + H₂O", "known_error": "We found too few measured constants of this sort to check it. As a rough guide, this is the check of our binding constants. Against 553 binding constants that were measured, or follow from measured constants, ωB97M-V's values with 12 outer waters were 2.5 powers of ten off on average (50% of their mean size), with a mean error of +1.8.", "scatter": "Independent searches of one solute's outer waters scatter by about 6 kJ/mol, which here is a standard deviation of about 1.3 in the value.", "log₁₀ K of exchange": {"ωB97M-V": 15.7, "PBE0-D3(BJ)": 14.1, "r²SCAN-D4": 13.7, "CCSD(T)": 16.3}, "agreement": "The 4 methods agree in sign, and span 2.6, or 17% of ωB97M-V's value. They share the structures and the model of the water, whose errors aren't in that spread."}, {"model": "with no outer waters", "equation": "[Zr(OH)₄(H₂O)₂] + C₂H₂O₄ ⇌ [Zr(C₂O₄)(OH)₂(H₂O)₃] + H₂O", "known_error": "We found too few measured constants of this sort to check it. As a rough guide, this is the check of our binding constants. Against 553 binding constants that were measured, or follow from measured constants, ωB97M-V's values with no outer waters were 9.3 powers of ten off on average (185% of their mean size), with a mean error of +9.3.", "log₁₀ K of exchange": {"ωB97M-V": 15.1, "PBE0-D3(BJ)": 14.6, "r²SCAN-D4": 14.9, "LC-ωPBE-D3(BJ)": 15.1, "CCSD(T)": 15.7}, "agreement": "The 5 methods agree in sign, and span 1.1, or 7% of ωB97M-V's value. They share the structures and the model of the water, whose errors aren't in that spread.", "in_another_continuum": {"ωB97M-V in C-PCM": 13.4}}], "free_energy's_parts_kJ_per_mol": {"ωB97M-V energy in a vacuum": -27.6, "ωB97M-V SMD solvation": -89.3, "B3LYP-D4 nuclear motion, with spin and symmetry": 30.4, "total with no outer waters": -86.4, "ωB97M-V change to the model with outer waters": -3.4, "total with 12 outer waters": -89.8}, "species": [{"species": "[Zr(OH)₄(H₂O)₂]", "spin": "singlet", "coordination_number": 6, "shape": "distorted octahedral", "opposite_each_other": ["H₂O and OH", "H₂O and OH", "OH and OH"], "bonds_to_the_centre": [{"donor": "OH", "B3LYP-D4_lengths_Å": [2.015, 2.015, 2.033, 2.061], "ωB97M-V_bond_orders": [0.83, 0.83, 0.79, 0.7]}, {"donor": "H₂O", "B3LYP-D4_lengths_Å": [2.362, 2.386], "ωB97M-V_bond_orders": [0.27, 0.25]}], "ωB97M-V_charges_e": {"Zr": 1.71, "H₂O, on average": 0.15, "OH, on average": -0.51}, "most_positive_proton": {"on": "O", "ωB97M-V_charge_e": 0.434, "B3LYP-D4_bond_length_Å": 0.97}, "ωB97M-V_levels_eV": {"highest filled": -10.62, "lowest empty": 0.563}, "ωB97M-V_dipole_D": 12.21, "ωB97M-V_SMD_solvation_energy_kJ_per_mol": -176.8, "CCSD_T1_diagnostic": 0.0161, "B3LYP-D4_zero_point_energy_kJ_per_mol": 250.1, "symmetry_number": 2, "searched": {"relaxations by the learned potential": 264, "constitutions ranked by DFT": 14, "forms that DFT began to relax": 6}, "other_forms": [{"form": "[Zr(OH)₄(H₂O)]", "spin": "singlet", "shape": "trigonal bipyramidal", "donors": {"OH": 4, "H₂O": 1}, "free_energy_above_it_with_no_outer_waters_kJ_per_mol": {"ωB97M-V": 7.4, "PBE0-D3(BJ)": 0.7, "r²SCAN-D4": 7.3, "LC-ωPBE-D3(BJ)": 3.1}}, {"form": "[Zr(OH)₄(H₂O)₃]", "spin": "singlet", "shape": "capped octahedral", "donors": {"H₂O": 3, "OH": 4}, "free_energy_above_it_with_no_outer_waters_kJ_per_mol": {"ωB97M-V": 27.1, "PBE0-D3(BJ)": 32.0, "r²SCAN-D4": 24.3, "LC-ωPBE-D3(BJ)": 34.2}}], "its_clusters_with_outer_waters": [{"hydrogen_bonds_given_to_the_outer_waters": 7, "hydrogen_bonds_taken_from_them": 5, "ωB97M-V_charge_on_them_e": 0.01, "B3LYP-D4_bonds_to_the_centre_Å": {"OH": [2.018, 2.043, 2.054, 2.1], "H₂O": [2.294, 2.315]}, "ωB97M-V_chemical_potential_less_that_with_no_outer_waters_kJ_per_mol": -18.4}, {"hydrogen_bonds_given_to_the_outer_waters": 7, "hydrogen_bonds_taken_from_them": 4, "ωB97M-V_charge_on_them_e": 0.1, "B3LYP-D4_bonds_to_the_centre_Å": {"OH": [2.018, 2.028, 2.04, 2.074], "H₂O": [2.307, 2.366]}, "ωB97M-V_chemical_potential_less_that_with_no_outer_waters_kJ_per_mol": -4.7}, {"hydrogen_bonds_given_to_the_outer_waters": 8, "hydrogen_bonds_taken_from_them": 7, "ωB97M-V_charge_on_them_e": -0.05, "B3LYP-D4_bonds_to_the_centre_Å": {"OH": [2.003, 2.031, 2.077, 2.115], "H₂O": [2.304, 2.339]}, "ωB97M-V_chemical_potential_less_that_with_no_outer_waters_kJ_per_mol": -9.5}]}, {"species": "C₂H₂O₄", "spin": "singlet", "the_ligands'_movable_protons_are_on": {"carboxyl O": 2}, "most_positive_proton": {"on": "O", "ωB97M-V_charge_e": 0.444, "B3LYP-D4_bond_length_Å": 0.978}, "ωB97M-V_most_negative_donor's_charge_e": -0.55, "ωB97M-V_levels_eV": {"highest filled": -10.83, "lowest empty": 0.26}, "ωB97M-V_dipole_D": 4.28, "ωB97M-V_SMD_solvation_energy_kJ_per_mol": -45.9, "CCSD_T1_diagnostic": 0.0162, "B3LYP-D4_zero_point_energy_kJ_per_mol": 126.8, "symmetry_number": 1, "searched": {"relaxations by the learned potential": 176, "constitutions ranked by DFT": 1, "forms that DFT began to relax": 4}, "its_clusters_with_outer_waters": [{"hydrogen_bonds_given_to_the_outer_waters": 2, "hydrogen_bonds_taken_from_them": 3, "ωB97M-V_charge_on_them_e": 0.19, "ωB97M-V_chemical_potential_less_that_with_no_outer_waters_kJ_per_mol": -1.9}, {"hydrogen_bonds_given_to_the_outer_waters": 2, "hydrogen_bonds_taken_from_them": 2, "ωB97M-V_charge_on_them_e": 0.16, "ωB97M-V_chemical_potential_less_that_with_no_outer_waters_kJ_per_mol": -6.9}, {"hydrogen_bonds_given_to_the_outer_waters": 2, "hydrogen_bonds_taken_from_them": 4, "ωB97M-V_charge_on_them_e": 0.23, "ωB97M-V_chemical_potential_less_that_with_no_outer_waters_kJ_per_mol": -8.8}]}, {"species": "[Zr(C₂O₄)(OH)₂(H₂O)₃]", "spin": "singlet", "coordination_number": 7, "shape": "pentagonal bipyramidal", "opposite_each_other": ["H₂O and OH", "H₂O and carboxyl O of C₂O₄"], "bonds_to_the_centre": [{"donor": "carboxyl O of C₂O₄", "B3LYP-D4_lengths_Å": [2.192, 2.197], "ωB97M-V_bond_orders": [0.47, 0.45]}, {"donor": "OH", "B3LYP-D4_lengths_Å": [1.979, 2.023], "ωB97M-V_bond_orders": [0.92, 0.82]}, {"donor": "H₂O", "B3LYP-D4_lengths_Å": [2.303, 2.333, 2.343], "ωB97M-V_bond_orders": [0.31, 0.31, 0.3]}], "ωB97M-V_charges_e": {"Zr": 1.75, "C₂O₄": -1.39, "H₂O, on average": 0.18, "OH, on average": -0.45}, "most_positive_proton": {"on": "O", "ωB97M-V_charge_e": 0.443, "B3LYP-D4_bond_length_Å": 0.971}, "ωB97M-V_levels_eV": {"highest filled": -9.997, "lowest empty": 0.565}, "ωB97M-V_dipole_D": 24.12, "ωB97M-V_SMD_solvation_energy_kJ_per_mol": -281.2, "CCSD_T1_diagnostic": 0.0172, "B3LYP-D4_zero_point_energy_kJ_per_mol": 326.0, "symmetry_number": 0.5, "searched": {"relaxations by the learned potential": 660, "constitutions ranked by DFT": 77, "forms that DFT began to relax": 12}, "other_forms": [{"form": "[Zr(C₂O₄)(OH)₂(H₂O)₂]", "spin": "singlet", "shape": "octahedral", "donors": {"carboxyl O of C₂O₄": 2, "H₂O": 2, "OH": 2}, "free_energy_above_it_with_no_outer_waters_kJ_per_mol": {"ωB97M-V": 1.9, "PBE0-D3(BJ)": -3.6, "r²SCAN-D4": 2.4, "LC-ωPBE-D3(BJ)": -3.6}}, {"form": "[Zr(C₂O₄)(OH)₂(H₂O)₄]", "spin": "singlet", "shape": "dodecahedral", "donors": {"carboxyl O of C₂O₄": 2, "H₂O": 4, "OH": 2}, "free_energy_above_it_with_no_outer_waters_kJ_per_mol": {"ωB97M-V": 19.7, "PBE0-D3(BJ)": 27.5, "r²SCAN-D4": 19.5, "LC-ωPBE-D3(BJ)": 26.3}}], "B3LYP-D4_harmonic_wavenumbers_cm⁻¹": "30 57 78 90 102 103 125 140 160 162 173 179 187 200 215 218 256 261 283 301 307 331 343 349 361 378 415 489 521 528 541 548 580 598 606 611 781 856 912 1298 1412 1558 1566 1568 1693 1713 3737 3740 3743 3816 3818 3818 3822 3830", "B3LYP-D4_atoms_Å": "Zr 0.000 0.000 0.000; O 2.164 0.115 0.361; C 2.972 -0.800 -0.051; O 4.190 -0.811 0.098; C 2.235 -1.954 -0.797; O 0.959 -1.784 -0.838; O 2.856 -2.899 -1.275; O 0.544 2.048 0.999; O -1.570 -1.255 -0.234; O -0.034 0.982 -1.718; O 0.155 -0.714 2.184; O -1.900 1.102 0.788; H -1.391 -2.149 -0.559; H -1.876 1.596 1.624; H 0.104 2.854 0.683; H 0.800 -0.303 2.782; H 0.403 1.811 -1.958; H 1.499 2.219 0.947; H -0.656 -0.849 2.701; H -2.662 0.502 0.842", "forms_compared_with_outer_waters": {"about": "Each is from its own search, and as DFT left it. Their free energies are by ωB97M-V and the learned potential's vibrations, and are unsure by about 10 kJ/mol. ", "forms": [{"form": "[Zr(C₂O₄)(OH)₂(H₂O)₃]", "spin": "singlet", "shape": "capped trigonal prismatic", "donors": {"carboxyl O of C₂O₄": 2, "H₂O": 3, "OH": 2}, "free_energy_kJ_per_mol": 0}, {"form": "[Zr(C₂O₄)(OH)₂(H₂O)₄]", "spin": "singlet", "shape": "dodecahedral", "donors": {"carboxyl O of C₂O₄": 2, "H₂O": 4, "OH": 2}, "free_energy_kJ_per_mol": 20}]}, "its_clusters_with_outer_waters": [{"hydrogen_bonds_given_to_the_outer_waters": 7, "hydrogen_bonds_taken_from_them": 5, "ωB97M-V_charge_on_them_e": 0.19, "B3LYP-D4_bonds_to_the_centre_Å": {"carboxyl O of C₂O₄": [2.172, 2.216], "OH": [2.019, 2.06], "H₂O": [2.247, 2.285, 2.324]}, "ωB97M-V_chemical_potential_less_that_with_no_outer_waters_kJ_per_mol": -29.1}], "the_first_cluster's_B3LYP-D4_atoms_Å": "Zr 0.000 0.000 0.000; O 2.056 -0.285 0.641; C 2.766 -1.284 0.271; O 3.928 -1.505 0.616; C 2.001 -2.242 -0.685; O 0.791 -1.872 -0.884; O 2.545 -3.237 -1.168; O 0.744 2.129 0.561; O -1.638 -1.246 0.072; O 0.274 0.713 -1.869; O -0.119 -0.033 2.244; O -1.824 1.377 0.014; H -1.456 -2.196 0.028; H -1.862 2.364 0.078; H 0.532 2.746 -0.196; H 0.675 0.244 2.793; H 0.031 1.641 -2.041; H 1.724 2.218 0.707; H -0.921 0.331 2.697; H -2.635 1.025 0.446; O -2.337 1.096 3.336; H -2.590 0.839 4.235; H -2.993 0.677 2.731; O 5.157 -4.188 -0.885; H 4.254 -3.803 -0.943; H 5.136 -4.948 -1.485; O 3.004 1.701 -1.950; H 2.117 1.281 -1.916; H 3.220 1.892 -1.012; O -0.704 3.293 2.618; H -1.326 2.598 2.925; H -0.154 2.837 1.938; O 3.412 2.447 0.758; H 3.741 3.334 0.963; H 3.854 1.831 1.393; O 2.379 4.276 -2.745; H 2.984 4.873 -2.281; H 2.677 3.364 -2.497; O 0.021 3.563 -1.559; H -0.628 4.182 -1.181; H 0.769 4.066 -1.955; O 1.927 0.660 3.784; H 2.805 0.617 3.347; H 1.800 1.605 4.039; O 1.388 3.298 4.404; H 1.076 3.423 5.313; H 0.580 3.378 3.839; O -3.683 -0.149 1.316; H -4.564 -0.354 0.970; H -3.035 -0.767 0.870; O -2.019 4.100 0.316; H -2.932 4.409 0.420; H -1.650 4.041 1.228; O 4.393 0.526 2.427; H 5.268 0.518 2.843; H 4.362 -0.254 1.821"}], "run_times": ["a search by a learned potential (OrbMol-v2, with a cheap continuum), with single points by B3LYP-D4 in C-PCM water in PySCF, 3 runs (3 to 21 atoms): 18 to 189 s each on 8 vCPUs (AMD EPYC).", "relaxation of the likeliest forms by B3LYP-D4 in C-PCM water, in PySCF, 4 runs (17 to 23 atoms): 103 to 921 s each on 8 vCPUs (AMD EPYC, Intel Xeon).", "a search by a learned potential (OrbMol-v2, with a cheap continuum), with single points and forces by B3LYP-D4 in C-PCM water in PySCF (21 atoms): 198 s on 8 vCPUs (Intel Xeon).", "relaxation of the likeliest forms by B3LYP-D4 in C-PCM water, in PySCF, 2 runs (3 to 8 atoms): 17 to 76 s each on 4 vCPUs (AMD EPYC).", "vibrations by B3LYP-D4 in C-PCM water, in PySCF, 3 runs (3 to 12 atoms): 5 to 289 s each on 4 vCPUs (AMD EPYC).", "def2-TZVPD single points in PySCF, in four functionals in SMD water, and in ωB97M-V also in C-PCM and a vacuum, 16 runs (3 to 23 atoms): 11 to 1,164 s each on 4 vCPUs (AMD EPYC, Intel Xeon).", "vibrations by B3LYP-D4 in C-PCM water, in PySCF, 5 runs (15 to 23 atoms): 212 to 594 s each on 16 vCPUs (AMD EPYC).", "a search for forms with more bound waters by a learned potential (OrbMol-v2, with a cheap continuum), with single points by B3LYP-D4 in C-PCM water in PySCF (21 atoms): 81 s on 8 vCPUs (Intel Xeon).", "a search of outer waters by a learned potential (OrbMol-v2, with a cheap continuum), 8 runs (44 to 59 atoms): 692 to 1,412 s each on 32 vCPUs (AMD EPYC).", "relaxation with outer waters by B3LYP-D4 in C-PCM water, in PySCF, 11 runs (44 to 56 atoms): 292 to 1,498 s each on 16 vCPUs (AMD EPYC, Intel Xeon).", "a search of outer waters by a learned potential (OrbMol-v2, with a cheap continuum), with a closed-shell stand-in for the centre, 5 runs (51 to 59 atoms): 748 to 2,001 s each on 32 vCPUs (AMD EPYC, Intel Xeon).", "vibrations with outer waters by B3LYP-D4 in C-PCM water, in PySCF, 12 runs (44 to 56 atoms): 1,257 to 4,371 s each on 32 vCPUs (AMD EPYC, Intel Xeon).", "def2-TZVPD single points in PySCF, in three functionals in SMD water, 6 runs (44 to 51 atoms): 649 to 1,027 s each on 16 vCPUs (AMD EPYC, Intel Xeon).", "a search by a learned potential (OrbMol-v2, with a cheap continuum), with single points by B3LYP-D4 in C-PCM water in PySCF (23 atoms): 242 s on 16 vCPUs (Intel Xeon).", "a search by a learned potential (OrbMol-v2, with a cheap continuum), with single points and forces by B3LYP-D4 in C-PCM water in PySCF, 2 runs (26 atoms): 514 s each on 16 vCPUs (Intel Xeon).", "def2-TZVPD single points in PySCF, in three functionals in SMD water, 2 runs (56 to 59 atoms): 954 to 1,308 s each on 32 vCPUs (AMD EPYC, Intel Xeon).", "relaxation with outer waters by B3LYP-D4 in C-PCM water, in PySCF, 2 runs (59 atoms): 701 to 1,200 s each on 32 vCPUs (AMD EPYC)."]}